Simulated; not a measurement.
{"formula": "Mg14CrVO16", "space_group": "Pmmm", "property": "electric field gradients and quadrupole couplings", "method": {"name": "r²SCAN+U (U = 1 eV on Cr and 1 eV on V)", "program": "dft", "known_error": "In our tests on 74 crystals, none a known magnet or with a U, 83 quadrupole couplings lay typically 10% from the measured ones, but small ones can be far off, and in four salts with nearly degenerate d orbitals Fe's Mössbauer splittings were mostly 1.6 to 3 times too large."}, "notes": ["The gradients are for atoms at rest. Vzz is the tensor's principal value of largest size. A coupling is the size of eQVzz/h, for the isotope's tabulated quadrupole moment Q (Stone, IAEA, INDC(NDS)-0833, 2021). A site's number counts its element's sites in the structure's order.", "The gradients are those of the magnetic state, whose order, uneven filling of the orbitals or slight distortion can give a site a gradient or an asymmetry that the structure's symmetry forbids. Where it makes a site's atoms differ, the largest is given. An NQR line leaves out the hyperfine field of that order, which would split it.", "The remaining notes are on the crystal's structure and ground state.", "In our tests on oxides, the gap in r²SCAN with a U missed measured ones by 0.5 eV on average, and was about as often too wide as too narrow.", "r²SCAN+U can choose the wrong magnetic order, or give one to a crystal that really has none."], "caution": "Some of these results are doubtful; see the notes after them.", "structure": {"cell": {"a": 4.22, "b": 8.384, "c": 8.556}, "sites": [["Mg", "1a", 0, 0, 0], ["Mg", "1c", 0, 0, 0.5], ["Mg", "2o", 0.5, 0.2502, 0], ["Mg", "2p", 0.5, 0.2493, 0.5], ["Mg", "2s", 0.5, 0, 0.2501], ["Mg", "2t", 0.5, 0.5, 0.252], ["Mg", "4u", 0, 0.2507, 0.2517], ["Cr", "1e", 0, 0.5, 0], ["V", "1g", 0, 0.5, 0.5], ["O", "1b", 0.5, 0, 0], ["O", "1d", 0.5, 0, 0.5], ["O", "1f", 0.5, 0.5, 0], ["O", "1h", 0.5, 0.5, 0.5], ["O", "2m", 0, 0.2508, 0], ["O", "2n", 0, 0.2432, 0.5], ["O", "2q", 0, 0, 0.248], ["O", "2r", 0, 0.5, 0.2574], ["O", "4v", 0.5, 0.2503, 0.2496]], "relaxed_in": "r²SCAN+U (U = 1 eV on Cr and 1 eV on V)", "starting_structure": "a calculated one from the Materials Project"}, "values": {"sites": {"Mg1": {"Vzz_1e21_V_per_m2": 0.149, "asymmetry": 0.9, "isotope": "25Mg", "quadrupole_coupling_size_MHz": 0.719, "highest_NQR_line_MHz": 0.193}, "Mg2": {"Vzz_1e21_V_per_m2": -1.08, "asymmetry": 0.76, "isotope": "25Mg", "quadrupole_coupling_size_MHz": 5.19, "highest_NQR_line_MHz": 1.43}, "Mg3": {"Vzz_1e21_V_per_m2": -0.32, "asymmetry": 0.82, "isotope": "25Mg", "quadrupole_coupling_size_MHz": 1.53, "highest_NQR_line_MHz": 0.417}, "Mg4": {"Vzz_1e21_V_per_m2": 0.46, "asymmetry": 0.63, "isotope": "25Mg", "quadrupole_coupling_size_MHz": 2.2, "highest_NQR_line_MHz": 0.619}, "Mg5": {"Vzz_1e21_V_per_m2": 0.42, "asymmetry": 0.43, "isotope": "25Mg", "quadrupole_coupling_size_MHz": 2.02, "highest_NQR_line_MHz": 0.585}, "Mg6": {"Vzz_1e21_V_per_m2": 0.53, "asymmetry": 0.59, "isotope": "25Mg", "quadrupole_coupling_size_MHz": 2.53, "highest_NQR_line_MHz": 0.716}, "Mg7": {"Vzz_1e21_V_per_m2": 0.51, "asymmetry": 0.57, "isotope": "25Mg", "quadrupole_coupling_size_MHz": 2.43, "highest_NQR_line_MHz": 0.691}, "Cr": {"Vzz_1e21_V_per_m2": 10.4, "asymmetry": 0.92, "isotope": "53Cr", "quadrupole_coupling_size_MHz": 37.8, "highest_NQR_line_MHz": 21.4}, "V": {"Vzz_1e21_V_per_m2": -2.61, "asymmetry": 0.7, "Vzz_axis": "along c (towards a neighbouring O)", "isotope": "51V", "quadrupole_coupling_size_MHz": 3.28, "highest_NQR_line_MHz": 0.665}, "O1": {"Vzz_1e21_V_per_m2": -0.028, "asymmetry": 0.74, "isotope": "17O", "quadrupole_coupling_size_MHz": 0.017, "highest_NQR_line_MHz": 0.005}, "O2": {"Vzz_1e21_V_per_m2": 0.52, "asymmetry": 0.12, "isotope": "17O", "quadrupole_coupling_size_MHz": 0.322, "highest_NQR_line_MHz": 0.096}, "O3": {"Vzz_1e21_V_per_m2": 2.16, "asymmetry": 0.16, "isotope": "17O", "quadrupole_coupling_size_MHz": 1.34, "highest_NQR_line_MHz": 0.399}, "O4": {"Vzz_1e21_V_per_m2": 1.45, "asymmetry": 0.29, "isotope": "17O", "quadrupole_coupling_size_MHz": 0.897, "highest_NQR_line_MHz": 0.265}, "O5": {"Vzz_1e21_V_per_m2": 1.74, "asymmetry": 0.12, "isotope": "17O", "quadrupole_coupling_size_MHz": 1.07, "highest_NQR_line_MHz": 0.321}, "O6": {"Vzz_1e21_V_per_m2": 0.58, "asymmetry": 0.18, "isotope": "17O", "quadrupole_coupling_size_MHz": 0.361, "highest_NQR_line_MHz": 0.108}, "O7": {"Vzz_1e21_V_per_m2": 0.158, "asymmetry": 0.85, "isotope": "17O", "quadrupole_coupling_size_MHz": 0.098, "highest_NQR_line_MHz": 0.027}, "O8": {"Vzz_1e21_V_per_m2": 0.67, "asymmetry": 0.08, "isotope": "17O", "quadrupole_coupling_size_MHz": 0.412, "highest_NQR_line_MHz": 0.123}, "O9": {"Vzz_1e21_V_per_m2": 0.29, "asymmetry": 0.58, "isotope": "17O", "quadrupole_coupling_size_MHz": 0.178, "highest_NQR_line_MHz": 0.05}}}, "ground_state": {"method": "r²SCAN+U", "program": "dft", "energy_above_hull_meV_per_atom": 46, "magnetic_order": "antiferromagnetic"}, "notes_on_the_results": {"notes": ["By Löwdin's projections, V's d orbitals hold 3.74 electrons, and dxy + dx²−y² − (dxz + dyz)/2 − dz² is −0.04, with z along the axis of Vzz. These counts move charge from anions to cations, so they compare only between sites with like neighbours, and to about 0.03 electron. A positive imbalance makes Vzz more positive, but uneven p orbitals, which aren't counted, often outweigh it.", "Where the asymmetry is near 1, Vzz's sign and axis say little.", "The remaining notes are on the crystal's structure and ground state.", "The lowest calculated mixture of competing phases rests on the fitted energy of Cr, with which that metal's compounds are usually off by 0.1 eV for each of its atoms, and seldom by over 0.3. Alloys and other metal-rich compounds of Cr are left out in r²SCAN+U, and one of them might lower the mixture.", "The electrons with a U may settle in several states, and this is the lowest that a search found in this cell."]}, "run_times": {"this_property": ["r²SCAN+U single point with electric field gradients (64 atoms, 72 k-points, spin-polarised): 48 s on 16 vCPUs (AMD EPYC).", "r²SCAN+U single point (64 atoms, 72 k-points, spin-polarised): 75 s on 16 vCPUs (AMD EPYC).", "Together these used 33 vCPU-minutes."]}}